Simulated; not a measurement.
{"formula": "Cs2In3", "space_group": "I4/mmm", "property": "Bader charges", "method": {"name": "r²SCAN, with Bader's analysis of the density", "program": "our DFT code", "known_error": "In our tests on over 100 crystals, our DFT code's and VASP's mean charges of an element differed by 0.01 e in the median, and by about 0.3 e at most, in perchlorates, where our DFT code's match a calculation with all the electrons."}, "notes": ["Sites are numbered by element in the order of the structure's list, and are given only where an element's atoms differ by 0.05 e or more.", "A Bader charge is not an oxidation state: in a salt it's usually smaller, and in an alloy it also counts how the atoms share the space.", "Our own script averages the atoms' charges, and gives any maximum of the density on a bond between two like atoms of a non-metal or metalloid to those atoms.", "Electrons between the atoms, as in an electride, count as an atom's unless the density has a maximum there."], "caution": "The crystal's structure or ground state is in some doubt; see the notes after the results.", "structure": {"cell": {"a": 6.97, "c": 16.777}, "sites": [["Cs", "4d", 0, 0.5, 0.25], ["Cs", "4e", 0, 0, 0.3881], ["In", "4e", 0, 0, 0.1392], ["In", "8i", 0.2949, 0, 0]], "relaxed_in": "r²SCAN", "starting_structure": "a calculated one from the Materials Project"}, "values": {"mean_charges_e": {"Cs": 0.67, "In": -0.44}, "charges_of_unlike_sites_e": {"In1": -0.59, "In2": -0.37}, "mean_basin_volumes_Å3": {"Cs": 42.5, "In": 39.6}}, "ground_state": {"method": "r²SCAN", "program": "our DFT code", "energy_above_hull_meV_per_atom": 0, "magnetic_order": "none"}, "notes_on_the_results": {"notes": ["The remaining notes are on the crystal's structure and ground state.", "The crystal's relaxation began in space group I-4m2 with 10 atoms in the primitive cell, and ended within 0.03 Å of the higher symmetry of space group I4/mmm.", "The ground state's bands, in r²SCAN, touch or overlap only slightly, and that functional can close a real gap."]}, "run_times": {"this_property": ["Our DFT code, r²SCAN single point with Bader charges (10 atoms, 147 k-points): 19 s on 4 vCPUs (AMD EPYC)."]}}